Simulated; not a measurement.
{"formula": "NaAg5Cl6", "space_group": "C2/m", "property": "spin–orbit splittings at the band edges", "method": {"name": "r²SCAN with spin–orbit coupling", "program": "dft", "known_error": "In our tests on 11 semiconductors with no atom heavier than tellurium, r²SCAN's split-off energies were typically 5% under the measured ones (in Carrier and Wei, arXiv:cond-mat/0403409), while its gaps are usually too narrow, and its spin splittings have had only one test against measurement (Sakano et al., arXiv:1205.3005)."}, "notes": ["The bands, and so the gap, were made self-consistent with spin–orbit coupling, with no atom moved.", "The crystal has an inversion, which with time reversal keeps every level twofold, so no band's spins are split.", "Coordinates of k are in the reciprocal axes of the conventional cell.", "The remaining notes are on the crystal's structure and ground state.", "r²SCAN puts Cu's and Ag's filled d levels too high, so such a compound's gap is typically 1 to 2 eV too narrow, and can close."], "structure": {"cell": {"a": 6.802, "b": 11.787, "c": 6.808, "beta": 109.47}, "sites": [["Na", "2a", 0, 0, 0], ["Ag", "2d", 0, 0.5, 0.5], ["Ag", "4g", 0, 0.3328, 0], ["Ag", "4h", 0, 0.1657, 0.5], ["Cl", "4i", 0.2516, 0, 0.7491], ["Cl", "8j", 0.2485, 0.3324, 0.7492]], "relaxed_in": "r²SCAN", "starting_structure": "a calculated one from the Alexandria database"}, "values": {"r²SCAN_gap_without_the_coupling_eV": 1.83, "r²SCAN_gap_with_the_coupling_eV": 1.81, "valence_top_at": "near k = (0.42, 0, −0.63)", "conduction_bottom_at": "Γ", "valence_spin_splitting_meV": 0, "valence_spin_splitting_coefficient_α_eV_Å": 0, "conduction_spin_splitting_meV": 0, "conduction_spin_splitting_coefficient_α_eV_Å": 0}, "ground_state": {"method": "r²SCAN", "program": "dft", "energy_above_hull_meV_per_atom": 2, "magnetic_order": "none"}, "notes_on_the_results": {"notes": ["Without the coupling, neither edge is a threefold level that lies clear of the other bands, so no split-off energy is given."]}, "run_times": {"this_property": ["r²SCAN+SOC single point with band energies (12 atoms, 36 k-points, with a search for the band edges over many further k-points): 16 s on 16 vCPUs (Intel Xeon)."]}}